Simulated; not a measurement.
{"formula": "CuF3", "space_group": "R-3c", "property": "refractive index and optical absorption", "method": {"name": "r²SCAN by independent particles, moved to HSE06's gap, without excitons, local fields, phonons or spin–orbit coupling", "program": "dft", "known_error": "We have no test on magnets, and in our tests on 54 other crystals with direct gaps over 1.2 eV, it missed the refractive index measured below the gap by 3% on average."}, "notes": ["The onsets share the error of HSE06's gap. In our tests on 44 magnetic insulators of 3d metals, HSE06 missed the measured gap, mostly an edge of absorption, by 0.7 eV on average, and was usually too wide.", "Coordinates of k are in the reciprocal axes of the conventional cell.", "The remaining notes are on the crystal's structure and ground state.", "r²SCAN can choose the wrong magnetic order, or give one to a crystal that really has none."], "caution": "Some of these results are doubtful; see the notes after them.", "values": {"refractive_index_at_long_wavelengths": 2.01, "electronic_permittivity": 4.06, "refractive_index_at_589_nm": 2.15, "refractive_index_at_589_nm_by_polarisation": {"across c": 2.14, "along c": 2.19}, "birefringence_at_long_wavelengths": 0.044, "birefringence_at_589_nm": 0.056, "abbe_number": 9.1, "onset_of_direct_absorption_at_1_per_μm_eV": 3.83, "onset_above_band_gap_eV": 0.1, "onset_of_direct_absorption_at_10_per_μm_eV": 3.86, "direct_absorption_at_589_nm_per_μm": 0, "efficiency_of_an_ideal_solar_cell_0.5_μm_thick_by_direct_absorption_percent": 0.2}, "structure": {"cell": {"a": 4.855, "c": 13.008}, "sites": [["Cu", "6b", 0, 0, 0], ["F", "18e", 0.3713, 0, 0.25]], "relaxed_in": "r²SCAN", "starting_structure": "a calculated one, made by putting other elements into a structure from the Materials Project or the Crystallography Open Database and relaxing it with the learned potential PET-OMat"}, "ground_state": {"method": "r²SCAN", "program": "dft", "energy_above_hull_meV_per_atom": 0, "magnetic_order": "antiferromagnetic"}, "notes_on_the_results": {"notes": ["Every transition is moved up by 1.95 eV, which makes the least direct gap 3.83 eV, as in HSE06. The band gap in HSE06 is 3.73 eV, and without phonons nothing is absorbed between the two.", "The transition across r²SCAN's least direct gap, at the zone-boundary point k = (0.5, 0, 0.5), is weak: its Kane energy 2|p|²/m is 0.19 eV, as a mean over polarisations (0.28 across c and 0.00 along c). The first transition at that point whose mean Kane energy is 1 eV or more lies 0.17 eV higher. But absorption is strong just above that gap, so the transition across the least direct gap doesn't describe the edge.", "The polarisations' onsets lie close together: their spread, from where one reaches 1 per μm to where all do, is 0.01 eV.", "Up to 11 eV, the mean ε₂, smoothed, has 5 peaks, of which the lowest in energy and the most prominent are 14 at 4.1 eV, 6.5 at 5.1 eV, 1.1 at 7.0 eV and 1.2 at 7.9 eV.", "The shift exceeds the gap that it corrects, so the strength of the absorption near the edge is uncertain. Where that absorption is strong, the index is uncertain too, even at long wavelengths. In a magnet one shift for all transitions is crude, and those within an ion's own shell, which colour many such crystals, are missing.", "The remaining notes are on the crystal's structure and ground state.", "Without a U, the gap in r²SCAN of a compound with moments on an open d shell can be several times too narrow."]}, "run_times": {"this_property": ["HSE06 single point with band energies (8 atoms, 108 k-points, bands at 4 k-points, spin-polarised): 21 s on 16 vCPUs (AMD EPYC).", "r²SCAN single point with independent-particle optics, 2 runs (8 atoms, 432 k-points, spin-polarised): 32 s (1 k-point for the optics, 12 empty bands) and 5.0 min (22 empty bands) on 4 vCPUs (AMD EPYC).", "Together these used 28 vCPU-minutes."]}}